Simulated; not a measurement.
{"formula": "Ba8Pd3Au2", "space_group": "Cmmm", "property": "Mössbauer parameters", "of": {"nucleus": "197Au"}, "method": {"name": "r²SCAN", "program": "dft", "known_error": "Those of linear gold(I) were 11 to 38% too small, and those of square-planar gold(III) up to 1.9 mm/s off, most of all where the measured one is near zero."}, "notes": ["Spin–orbit coupling is left out, which can move the gradients at and beside Au. In our tests it moved some heavy elements' by next to nothing, and Bi's in Bi₂Se₃ by over half.", "The line was fitted to shifts from −1.47 to +2.45 mm/s, so one outside that range may be further off."], "structure": {"cell": {"a": 11.084, "b": 15.725, "c": 5.535}, "sites": [["Ba", "4i", 0, 0.1222, 0], ["Ba", "4i", 0, 0.3816, 0], ["Ba", "8q", 0.2444, 0.3796, 0.5], ["Pd", "2c", 0.5, 0, 0.5], ["Pd", "4g", 0.2447, 0, 0], ["Au", "4j", 0, 0.2468, 0.5]], "relaxed_in": "r²SCAN", "starting_structure": "a calculated one from the Alexandria database"}, "values": {"sites": {"Au": {"isomer_shift_mm_per_s": null, "quadrupole_splitting_mm_per_s": 0.29, "Vzz_1e21_V_per_m2": 2.77, "asymmetry": 0.1, "Vzz_axis": "along b"}}}, "ground_state": {"method": "r²SCAN", "program": "dft", "energy_above_hull_meV_per_atom": 34, "magnetic_order": "none"}, "notes_on_the_results": {"notes": ["The parameters are for atoms at rest. Velocities are for the γ ray of 77.3 keV. The splitting has the sign of eQVzz, for the ground level's tabulated quadrupole moment Q of +547 mb (Stone, IAEA, INDC(NDS)-0833, 2021).", "At Au the isomer shift comes out as +7.50 mm/s.", "At Au, a coarser mesh of k-points changes the quadrupole splitting by 0.02 mm/s.", "By Löwdin's projections in the DFT code, Au's d orbitals hold 9.70 electrons, and dxy + dx²−y² − (dxz + dyz)/2 − dz² is 0.00, with z along the axis of Vzz. These counts move charge from anions to cations, so they compare only between sites with like neighbours, and to about 0.03 electron. A positive imbalance makes Vzz more positive, but uneven p orbitals, which aren't counted, often outweigh it.", "The isomer shift is against a source in Pt, from the density at the nucleus by a straight line that is fitted to the measured shifts of 12 sites. It misses those by nearly a fifth of their range, so the shift isn't given as a value."]}, "run_times": {"this_property": ["r²SCAN single point with electric field gradients (13 atoms, 384 k-points): 56 s on 4 vCPUs (Intel Xeon).", "r²SCAN single point with electric field gradients on a coarser k-mesh as a check (13 atoms, 225 k-points): 49 s on 4 vCPUs (Intel Xeon).", "r²SCAN single point (13 atoms, 225 k-points): 20 s on 16 vCPUs (AMD EPYC).", "Together these used 12 vCPU-minutes."]}}